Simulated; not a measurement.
{"formula": "RbNbS3", "space_group": "Cmc2_1", "property": "electric field gradients and quadrupole couplings", "method": {"name": "r²SCAN+rVV10", "program": "dft", "known_error": "In our tests on 74 crystals, 83 quadrupole couplings of various elements lay typically 10% from the measured ones, and within 25% four times in five, though small ones can be far off."}, "notes": ["The gradients are for atoms at rest. Vzz is the tensor's principal value of largest size. A coupling is the size of eQVzz/h, for the isotope's tabulated quadrupole moment Q (Stone, IAEA, INDC(NDS)-0833, 2021). A site's number counts its element's sites in the structure's order."], "caution": "The crystal's structure or ground state is in some doubt; see the notes after the results.", "values": {"sites": {"Rb": {"Vzz_1e21_V_per_m2": 1.77, "asymmetry": 0.27, "isotope": "87Rb", "quadrupole_coupling_size_MHz": 5.72, "highest_NQR_line_MHz": 2.9}, "Nb": {"Vzz_1e21_V_per_m2": 8.59, "asymmetry": 0.07, "Vzz_axis": "at 25° to its shortest bond (to S)", "isotope": "93Nb", "quadrupole_coupling_size_MHz": 66.4, "highest_NQR_line_MHz": 11.1}, "S1": {"Vzz_1e21_V_per_m2": 3.85, "asymmetry": 0.56, "isotope": "33S", "quadrupole_coupling_size_MHz": 6.46, "highest_NQR_line_MHz": 3.39}, "S2": {"Vzz_1e21_V_per_m2": -4.63, "asymmetry": 0.64, "isotope": "33S", "quadrupole_coupling_size_MHz": 7.76, "highest_NQR_line_MHz": 4.14}}}, "structure": {"cell": {"a": 7.028, "b": 12.464, "c": 6.082}, "sites": [["Rb", "4a", 0, 0.1735, 0], ["Nb", "4a", 0, 0.4634, 0.3111], ["S", "4a", 0, 0.31, 0.4945], ["S", "8b", 0.2355, 0.439, 0.0109]], "relaxed_in": "r²SCAN+rVV10", "starting_structure": "a calculated one from the Open Quantum Materials Database"}, "ground_state": {"method": "r²SCAN+rVV10", "program": "dft", "energy_above_hull_meV_per_atom": 15, "magnetic_order": "none"}, "notes_on_the_results": {"notes": ["Among the atoms of Nb, Vzz lies along 2 different directions.", "By Löwdin's projections, Nb's d orbitals hold 3.84 electrons, and dxy + dx²−y² − (dxz + dyz)/2 − dz² is −0.08, with z along the axis of Vzz. These counts move charge from anions to cations, so they compare only between sites with like neighbours, and to about 0.03 electron. A positive imbalance makes Vzz more positive, but uneven p orbitals, which aren't counted, often outweigh it.", "The remaining notes are on the crystal's structure and ground state.", "The crystal's relaxation moved far from the starting structure.", "At its size, the gap in r²SCAN+rVV10 is typically 20 to 40% too narrow, by our tests, and can be under half the real one."]}, "run_times": {"this_property": ["r²SCAN+rVV10 single point with electric field gradients (10 atoms, 144 k-points): 27 s on 4 vCPUs (Intel Xeon).", "r²SCAN+rVV10 single point (10 atoms, 144 k-points): 41 s on 4 vCPUs (Intel Xeon).", "Together these used 4.5 vCPU-minutes."]}}